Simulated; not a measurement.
{"formula": "Fe2CoRhP2", "space_group": "Pmc2_1", "property": "electric field gradients and quadrupole couplings", "method": {"name": "r²SCAN", "program": "dft", "known_error": "In our tests on 74 crystals, none a known magnet or with a U, 83 quadrupole couplings lay typically 10% from the measured ones, but small ones can be far off, and in four salts with nearly degenerate d orbitals Fe's Mössbauer splittings were mostly 1.6 to 3 times too large."}, "notes": ["The gradients are for atoms at rest. Vzz is the tensor's principal value of largest size. A coupling is the size of eQVzz/h, for the isotope's tabulated quadrupole moment Q (Stone, IAEA, INDC(NDS)-0833, 2021). A site's number counts its element's sites in the structure's order.", "The gradients are those of the magnetic state, whose order, uneven filling of the orbitals or slight distortion can give a site a gradient or an asymmetry that the structure's symmetry forbids. Where it makes a site's atoms differ, the largest is given. An NQR line leaves out the hyperfine field of that order, which would split it.", "The remaining notes are on the crystal's structure and ground state.", "r²SCAN puts the magnetic metals Cr, Fe and Co too low in energy beside many of their compounds, so one that has been made can seem unstable, most of all where that element is among its competing phases.", "r²SCAN can give a metal moments that are too large, or that the real one lacks, and can choose the wrong order."], "caution": "Some of these results are doubtful; see the notes after them.", "structure": {"cell": {"a": 3.558, "b": 6.527, "c": 5.878}, "sites": [["Fe", "2a", 0, 0.0787, 0], ["Fe", "2b", 0.5, 0.1791, 0.3302], ["Co", "2a", 0, 0.3189, 0.6103], ["Rh", "2b", 0.5, 0.4066, 0.9421], ["P", "2a", 0, 0.3655, 0.236], ["P", "2b", 0.5, 0.1279, 0.6982]], "relaxed_in": "r²SCAN", "starting_structure": "a calculated one from the Open Quantum Materials Database"}, "values": {"sites": {"Fe1": {"Vzz_1e21_V_per_m2": -6.52, "asymmetry": 0.04}, "Fe2": {"Vzz_1e21_V_per_m2": -1.71, "asymmetry": 0.41}, "Co": {"Vzz_1e21_V_per_m2": 1.14, "asymmetry": 0.74, "Vzz_axis": "at 22° to its shortest bond (to P)", "isotope": "59Co", "quadrupole_coupling_size_MHz": 11.6, "highest_NQR_line_MHz": 2.33}, "Rh": {"Vzz_1e21_V_per_m2": -1.77, "asymmetry": 0.5}, "P1": {"Vzz_1e21_V_per_m2": -1.75, "asymmetry": 0.81}, "P2": {"Vzz_1e21_V_per_m2": -3.38, "asymmetry": 0.26}}}, "ground_state": {"method": "r²SCAN", "program": "dft", "energy_above_hull_meV_per_atom": 44, "magnetic_order": "ferromagnetic"}, "notes_on_the_results": {"notes": ["By Löwdin's projections, Co's d orbitals hold 8.04 electrons, and dxy + dx²−y² − (dxz + dyz)/2 − dz² is +0.08, with z along the axis of Vzz. These counts move charge from anions to cations, so they compare only between sites with like neighbours, and to about 0.03 electron. A positive imbalance makes Vzz more positive, but uneven p orbitals, which aren't counted, often outweigh it.", "At Fe1, Fe2, Rh, P1 and P2, a coarser mesh of k-points may change the gradient by up to a quarter, or by 0.04 × 10²¹ V/m² where it is small.", "Where the asymmetry is near 1, Vzz's sign and axis say little."]}, "run_times": {"this_property": ["r²SCAN single point with electric field gradients, 2 runs (12 atoms, spin-polarised): 87 s (600 k-points) and 2.6 min (1,344 k-points) on 16 vCPUs (AMD EPYC).", "r²SCAN single point (12 atoms, 660 k-points, spin-polarised): 1.8 min on 16 vCPUs (AMD EPYC).", "Together these used 94 vCPU-minutes."]}}